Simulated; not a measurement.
{"formula": "SrLaAuSe3", "space_group": "Pnma", "property": "electric field gradients and quadrupole couplings", "method": {"name": "r²SCAN+rVV10", "program": "dft", "known_error": "These runs use's own PAW data, which differ from the ground state's."}, "notes": ["The gradients are for atoms at rest. Vzz is the tensor's principal value of largest size. A coupling is the size of eQVzz/h, for the isotope's tabulated quadrupole moment Q (Stone, IAEA, INDC(NDS)-0833, 2021). A site's number counts its element's sites in the structure's order.", "Spin–orbit coupling is left out, which can move the gradients at and beside Au. In our tests it moved some heavy elements' by next to nothing, and Bi's in Bi₂Se₃ by over half.", "The remaining notes are on the crystal's structure and ground state.", "The gap in r²SCAN+rVV10 is typically 20 to 30% too narrow, by our tests."], "caution": "Some of these results are doubtful; see the notes after them.", "structure": {"cell": {"a": 11.043, "b": 4.231, "c": 13.797}, "sites": [["Sr", "4c", 0.2259, 0.25, 0.0049], ["La", "4c", 0.4855, 0.25, 0.2426], ["Au", "4c", 0.2596, 0.25, 0.7207], ["Se", "4c", 0.0836, 0.25, 0.5972], ["Se", "4c", 0.2389, 0.25, 0.3404], ["Se", "4c", 0.4509, 0.25, 0.6076]], "relaxed_in": "r²SCAN+rVV10", "starting_structure": "a calculated one from the Open Quantum Materials Database"}, "values": {"sites": {"Sr": {"Vzz_1e21_V_per_m2": -2.2, "asymmetry": 0.14, "isotope": "87Sr", "quadrupole_coupling_size_MHz": 16.2, "highest_NQR_line_MHz": 2.7}, "La": {"Vzz_1e21_V_per_m2": 2.32, "asymmetry": 0.1, "isotope": "139La", "quadrupole_coupling_size_MHz": 11.6, "highest_NQR_line_MHz": 2.48}, "Au": {"Vzz_1e21_V_per_m2": -9.11, "asymmetry": 0.84, "Vzz_axis": "at 19° to its shortest bond (to Se)", "isotope": "197Au", "quadrupole_coupling_size_MHz": 121, "highest_NQR_line_MHz": 67.0}, "Se1": {"Vzz_1e21_V_per_m2": 22.6, "asymmetry": 0.0}, "Se2": {"Vzz_1e21_V_per_m2": -16.2, "asymmetry": 0.63}, "Se3": {"Vzz_1e21_V_per_m2": 18.5, "asymmetry": 0.0}}}, "ground_state": {"method": "r²SCAN+rVV10", "program": "dft", "energy_above_hull_meV_per_atom": 68, "magnetic_order": "none"}, "notes_on_the_results": {"notes": ["By Löwdin's projections in the DFT code, Au's d orbitals hold 9.71 electrons, and dxy + dx²−y² − (dxz + dyz)/2 − dz² is +0.02, with z along the axis of Vzz. These counts move charge from anions to cations, so they compare only between sites with like neighbours, and to about 0.03 electron. A positive imbalance makes Vzz more positive, but uneven p orbitals, which aren't counted, often outweigh it.", "The gradient at Au is less sure than the known error says. Those of linear gold(I) were 11 to 38% too small, and those of square-planar gold(III) up to 1.9 mm/s off, most of all where the measured one is near zero.", "Where the asymmetry is near 1, Vzz's sign and axis say little."]}, "run_times": {"this_property": ["r²SCAN+rVV10 single point with electric field gradients (24 atoms, 72 k-points): 67 s on 4 vCPUs (Intel Xeon).", "r²SCAN+rVV10 single point (24 atoms, 72 k-points): 60 s on 16 vCPUs (Intel Xeon).", "Together these used 20 vCPU-minutes."]}}